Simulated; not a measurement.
{"step": "SiHBr3* → SiBr3* + H*", "face": "tetragonal WSi₂(112)", "about": "Part of a network of reactions for the thermal atomic layer deposition of WSi2 on itself. The slab was cut from the crystal at rev-vdW-DF2's lattice (a = 3.226, c = 7.858 Å), and is 8.4 Å thick, with its lowest 57% of atoms held and Si outermost. In rev-vdW-DF2 it had the lowest surface energy of 19 endings of 9 low-index faces that aren't polar, each in its smallest cell, at chemical potentials midway between those of the film's equilibria with its two neighbouring solids. In rev-vdW-DF2's tests of this slab with Cl, CO and an adatom, a finer k-mesh than the energies' moved an energy of adsorption by up to 0.005 eV (0.3%), a wider cell (where the site was the same) by 0.04 eV (2.4%), and more held layers by 0.09 eV (5.5%), where the percentages are of those energies' mean size. Its outer atoms shift off their symmetric places, in patterns that lie within 0.02 eV a cell of one another. The film is taken to be this form of the crystal, though it may grow in another, or be amorphous.", "method": "Plane-wave PAW DFT in our DFT code. rev-vdW-DF2 made the structures and vibrations, from starts that learned potentials proposed, and r²SCAN+rVV10, optB88-vdW and RPBE are single points on those structures. optB88-vdW is close kin to rev-vdW-DF2, so their agreement shows little, and RPBE has no dispersion, so it binds large fragments too weakly. A star marks what is adsorbed. Each fragment is alone in its cell on a clean face, where a film that grows is crowded and rough. Energies are electronic, with no zero-point energy unless they say so. The slab is W24Si60, with its lowest 48 atoms held, in a cell of 1.24 nm² by 27.5 Å, with a dipole correction. Its k-mesh is 2×2 shifted for structures and 3×3 for energies, which are extrapolated from a Gaussian smearing of 0.2 eV. Each energy had a search for lower electronic states. rev-vdW-DF2's also tested for a magnet, and the other methods have spin only where it found one. Wavenumbers are with the slab held still, so by the reduced mass the stretch of a bond to one of its atoms is too low, by up to about half where that atom is much the lighter. Reactants and products are each at their lowest found, and apart, from runs that aren't among those timed here. For a metal complex that any cycle doses, a whole silane, H2, O2, O3 and N2O, that is only among the forms in which it lands from the gas. Free molecules and solids were relaxed in rev-vdW-DF2 too, in cells and meshes of their own, and each method has one cutoff for them and the slab. Atoms count as bonded within 1.22 times the sum of their covalent radii plus 0.1 Å, and hollows of different stacking aren't told apart.", "search": "The learned potential PET-MAD began 18 scans and 40 guesses with the bonds half made, and refined the lowest, which it also tried at 24 other places. Another learned potential climbed from 32 copies of the lowest tops. DFT tried 4 of the lowest paths, and a lower one may exist. Moves between sites and conformers are taken to be faster than the step. One calculator jumped between all these structures, which is the likely cause of any warning on its trajectory's energy.", "known_errors": ["Against 15 barriers of small molecules on Ru, Rh, Ir and NiAl, derived from measurements (three are those of functionals that match molecular beams, one of them RPBE), the mean absolute error was 0.41 eV (46% of the mean size) in rev-vdW-DF2, 0.50 (55%) in r²SCAN+rVV10, 0.35 (39%) in optB88-vdW and 0.16 (18%) in RPBE. On average rev-vdW-DF2 put the 7 from the gas 0.56 eV (77%) too low, the 5 splittings on the surface 0.29 eV (31%) too low and the 3 recombinations 0.28 eV (22%) too high. In rev-vdW-DF2, 29 differences between them of over 0.2 eV (0.87 on average) were 58% off, and 86% had the right sign. So rev-vdW-DF2 missed our pass mark (0.2 eV and 25%, with differences under 50% off and 85% right in sign). RPBE met it. Trends between faces are barely tested. No measured case had a halogen, a precursor or a large ligand, or was on Mo or a silicide.", "A random 162 steps were searched again on PET-MAD alone, about three times as hard and from another seed. In rev-vdW-DF2 its top was over 0.1 eV lower (about 14% of a typical barrier) in 24, and that much higher in 11. Only 10 of the lower ones were converged saddles that lead to the products, and those were at most 0.5 eV lower.", "As a test of the program alone, VASP made r²SCAN+rVV10 single points on the same structures for 1099 steps of smaller fragments without spin. Its barriers differed from our DFT code's by a mean 0.004 eV (0.6% of their mean size), and by at most 0.03."], "outcome": "The top is a saddle that was converged on DFT's forces, with a negative curvature along its mode. DFT relaxations from its two sides gave the structures before and after it. Those could stop at 0.05 eV/Å, so either may be a shelf and no true minimum.", "top_above_the_reactants_eV": {"rev-vdW-DF2": 0.37, "r²SCAN+rVV10": 0.44, "optB88-vdW": 0.43, "RPBE": 0.52, "range": "0.15 eV, 34% of their mean size (0.07 eV without RPBE)"}, "top_above_the_free_molecule_eV": {"rev-vdW-DF2": -0.14, "r²SCAN+rVV10": -0.08, "optB88-vdW": -0.19, "RPBE": 0.77, "range": "0.96 eV, 325% of their mean size (0.11 eV without RPBE)", "signs": "differ, but only by RPBE's"}, "reaction_energy_eV": {"rev-vdW-DF2": -1.38, "r²SCAN+rVV10": -1.54, "optB88-vdW": -1.36, "RPBE": -1.34, "range": "0.20 eV, 14% of their mean size (0.18 eV without RPBE)", "signs": "agree"}, "rates": {"about": "By transition-state theory, at kT/h over the highest in free energy of the top and the two sides, with no tunnelling, diffusion or count of equivalent paths. Where two fragments meet, a constant is per site, and is to be multiplied by both coverages. The adsorbate's atoms vibrate harmonically on a rigid slab, with imaginary modes and those under 50 cm⁻¹ raised to that, which understates the entropy of what is loosely bound.", "°C": [200, 300, 400], "forward": {"rev-vdW-DF2_zero_point_change_to_the_top_eV": -0.07, "rev-vdW-DF2_prefactor_over_the_top_at_300_°C_per_s": "1.8e+12", "log10_rate_constant_per_s": {"rev-vdW-DF2": [9.0, 9.6, 10.0], "r²SCAN+rVV10": [8.3, 9.0, 9.5], "optB88-vdW": [8.4, 9.1, 9.6], "RPBE": [7.4, 8.3, 8.9], "range": [1.6, 1.3, 1.1], "range_without_RPBE": [0.7, 0.6, 0.5]}}, "backward": {"rev-vdW-DF2_zero_point_change_to_the_top_eV": -0.04, "rev-vdW-DF2_prefactor_over_the_top_at_300_°C_per_s": "3.4e+12", "log10_rate_constant_per_s": {"rev-vdW-DF2": [-5.7, -2.5, -0.3], "r²SCAN+rVV10": [-8.1, -4.5, -2.0], "optB88-vdW": [-6.1, -2.8, -0.5], "RPBE": [-6.9, -3.5, -1.1], "range": [2.4, 2.0, 1.7], "range_without_RPBE": [2.4, 2.0, 1.7]}}, "from_the_gas": {"about": "Of an ideal gas that is trapped at every collision, and then either leaves or takes this step, on 15 sites a nm².", "collisions_per_site_and_s_at_10_Pa": [4900.0, 4500.0, 4100.0], "log10_chance_per_collision": {"rev-vdW-DF2": [-3.0, -3.1, -3.2], "r²SCAN+rVV10": [-3.6, -3.6, -3.6], "optB88-vdW": [-2.4, -2.6, -2.8], "RPBE": [-12.7, -11.2, -10.0], "range": [10.3, 8.6, 7.2], "range_without_RPBE": [1.2, 1.0, 0.8]}}}, "in_rev-vdW-DF2": {"apart": {"SiHBr3*": "no bond to the slab", "SiBr3*": "Si to 1 Si", "H*": "H to 1 Si"}, "along_the_path": {"before": {"eV_against_the_top_on_the_structures_mesh": -0.38, "parting_Si2–H3_Å": 1.48, "bonded": "no bond to the slab"}, "top": {"eV_against_the_top_on_the_structures_mesh": 0.0, "parting_Si2–H3_Å": 1.57, "bonded": "Si to 1 Si"}, "after": {"eV_against_the_top_on_the_structures_mesh": -0.96, "parting_Si2–H3_Å": 3.68, "bonded": "Si to 1 Si; H to 1 Si"}}, "at_the_top": {"bonds_to_the_slab_Å": {"Si2–Si(s)": [2.84]}, "own_bonds_Å": {"Br1–Si2": 2.25, "Si2–H3": 1.57, "Si2–Br4": 2.29, "Si2–Br5": 2.27}, "bader_charge_e": -0.3, "bader_charges_e": {"Br1": -0.64, "Si2": 2.11, "H3": -0.54, "Br4": -0.6, "Br5": -0.64}, "work_function_eV": {"clean": 4.63, "with_it": 5.18}, "largest_move_of_a_slab_atom_Å": 0.2, "wavenumbers_cm-1": "96i 9 14 22 57 68 87 107 139 234 367 405 578 779 1472", "structure_Å": "Br1 0.00 0.00 3.14; Si2 0.03 -2.11 2.35; H3 0.90 -1.92 1.05; Br4 -1.84 -3.14 3.19; Br5 1.65 -3.25 3.47; Si(s) -1.65 -1.94 0.06"}}, "notes": ["SiHBr3* is taken as it lands from the gas, with no full bond from its Si to the slab. A form with one may be much lower, and may be the one in which it lands on another face.", "In RPBE the reactant lies above the free molecule at this structure, so that method's rates here mean little."], "run_times": ["a search for a fragment's poses with the learned potential PET-MAD (89 atoms): 579 s on 16 vCPUs (Intel Xeon).", "a search for a step's saddles with the learned potential PET-MAD (89 atoms): 896 s on 16 vCPUs (AMD EPYC).", "rev-vdW-DF2 search for a saddle and its ends in our DFT code, with the learned potential PET-MAD choosing the steps, 3 runs (89 atoms): 524 to 3,850 s each on 16 vCPUs (AMD EPYC, Intel Xeon).", "rev-vdW-DF2 relaxation of a slab in our DFT code (84 atoms): 26 s on 16 vCPUs (AMD EPYC).", "rev-vdW-DF2 single point on a slab in our DFT code, with a search for lower electronic states, 3 runs (84 to 89 atoms): 15 to 298 s each on 16 vCPUs (AMD EPYC).", "r²SCAN+rVV10 single point on a slab in our DFT code, with a search for lower electronic states, 2 runs (84 to 89 atoms): 90 to 104 s each on 16 vCPUs (AMD EPYC).", "optB88-vdW single point on a slab in our DFT code, with a search for lower electronic states, 2 runs (84 to 89 atoms): 30 to 46 s each on 16 vCPUs (AMD EPYC).", "RPBE single point on a slab in our DFT code, with a search for lower electronic states, 2 runs (84 to 89 atoms): 30 to 39 s each on 16 vCPUs (AMD EPYC, Intel Xeon).", "searches for saddles and their ends with a learned potential, and not DFT (89 atoms): 20 s on one shared H100.", "rev-vdW-DF2 relaxation of a held top in our DFT code, with the learned potential PET-MAD choosing the steps (89 atoms): 126 s on 16 vCPUs (Intel Xeon).", "rev-vdW-DF2 force constants of an adsorbate by finite differences in our DFT code (89 atoms): 261 s on 16 vCPUs (AMD EPYC)."]}